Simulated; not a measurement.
{"formula": "InCrZrS3", "space_group": "Cmcm", "property": "band gap", "method": {"name": "HSE06, without phonons or spin–orbit coupling", "program": "dft", "known_error": "In our tests HSE06 left no gap in two magnets that are measured to have one of about 1 eV or more."}, "notes": ["The calculation keeps the crystal's symmetry, so it could miss a gap that needs orbitals or charges to order, or atoms to pair.", "The remaining notes are on the crystal's structure and ground state.", "A non-collinear magnetic order, of which none was calculated, may be lower.", "Without a U, r²SCAN can turn an insulating sulfide or selenide with moments into a metal, as r²SCAN did GaV₄S₈ in our tests, though most such metals had no gap in HSE06 either.", "r²SCAN can give a metal moments that are too large, or that the real one lacks, and can choose the wrong order."], "caution": "The crystal's structure or ground state is in some doubt; see the notes after the results.", "values": {"band_gap_eV": 0.0}, "structure": {"cell": {"a": 3.649, "b": 13.657, "c": 10.168}, "sites": [["In", "4c", 0, 0.2729, 0.25], ["Cr", "4c", 0, 0.5979, 0.25], ["Zr", "4a", 0, 0, 0], ["S", "4c", 0, 0.9723, 0.25], ["S", "8f", 0, 0.3681, 0.519]], "relaxed_in": "r²SCAN", "starting_structure": "a calculated one from the Open Quantum Materials Database"}, "ground_state": {"method": "r²SCAN", "program": "dft", "energy_above_hull_meV_per_atom": 73, "band_gap_eV": 0.0, "magnetic_order": "antiferromagnetic"}, "notes_on_the_results": {"notes": ["The valence and conduction bands overlap, by at least 0.21 eV.", "The remaining notes are on the crystal's structure and ground state.", "In its magnetic order, a distortion shifts atoms by up to 0.02 Å, which is averaged out in the structure that is given."]}, "run_times": {"this_property": ["HSE06 single point with band energies, 2 runs (24 atoms, 45 k-points, bands at 12 k-points, spin-polarised): 2.5 to 2.6 min each on 32 vCPUs (Intel Xeon).", "PBEsol+U single point, 2 runs (24 atoms, 6 k-points, spin-polarised): 16 to 18 s each on 4 vCPUs (Intel Xeon).", "PBEsol+U search for the lowest filling of the orbitals (24 atoms, 6 k-points, spin-polarised, light settings): 14 s on 4 vCPUs (Intel Xeon).", "Together these used 2.7 vCPU-hours."]}}